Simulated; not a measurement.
{"series": "SiCH3* → CH3* + Si* on CoSi(100)", "what_changes": "the layer that covers the face", "about": "These values are gathered from the members' own records, and the series may have further members that aren't given here. A pair of members is compared in the methods that have both. The methods disagree on it if two put it in opposite orders, each by more than any stated margin, and it's otherwise too close to tell if one is within that margin. Signs are counted likewise. A percentage is null where the mean size is within the margin. Agreement between methods doesn't show that they're right.", "quantities": [{"quantity": "the top above the reactants, in eV", "methods_and_checks": ["Plane-wave PAW DFT. rev-vdW-DF2 made the structures and vibrations, from starts that learned potentials proposed, and r²SCAN+rVV10, optB88-vdW and RPBE are single points on those structures. optB88-vdW is close kin to rev-vdW-DF2, so their agreement shows little. RPBE has no dispersion, so it binds large fragments too weakly, to the slab and to each other. A star marks what is adsorbed. Energies are electronic, with no zero-point energy unless they say so. PET-MAD ran with D3 dispersion. A covered cell keeps its whole layer, and no barrier to getting through that is counted. Against 15 barriers of small molecules on Ru, Rh, Ir and NiAl, derived from measurements (three are those of functionals that match molecular beams, one of them RPBE), the mean absolute error was 0.41 eV (46% of the mean size) in rev-vdW-DF2, 0.50 (55%) in r²SCAN+rVV10, 0.35 (39%) in optB88-vdW and 0.16 (18%) in RPBE. On average rev-vdW-DF2 put the 7 from the gas 0.56 eV (77%) too low, the 5 splittings on the surface 0.29 eV (31%) too low and the 3 recombinations 0.28 eV (22%) too high. In rev-vdW-DF2, 29 differences between them of over 0.2 eV (0.87 on average) were 58% off, and 86% had the right sign. So rev-vdW-DF2 missed our pass mark (0.2 eV and 25%, with differences under 50% off and 85% right in sign). RPBE met it. Trends between faces are barely tested. No measured case had a halogen, a precursor or a large ligand, or was on Mo or a silicide. That check is of clean faces. Among spectators only two values were checked, water's binding among O on Ru and CO's barrier to burning among O on Rh (with 0.44 of a layer, against the measured 0.5), and the mean absolute error was 0.18 eV (20% of the mean size) in rev-vdW-DF2, 0.33 (37%) in r²SCAN+rVV10, 0.18 (21%) in optB88-vdW and 0.27 (30%) in RPBE. These are too few for a pass."], "members": [{"member": "none", "rev-vdW-DF2": 0.9, "r²SCAN+rVV10": 1.08, "optB88-vdW": 0.88, "RPBE": 1.01}, {"member": "N*, 8 in the cell, or 6.8 a nm²", "note": "Its own record lists doubts.", "rev-vdW-DF2": 1.09, "r²SCAN+rVV10": 1.25, "optB88-vdW": 1.09, "RPBE": 1.14}, {"member": "O*, 9 in the cell, or 7.7 a nm²", "note": "Its own record lists doubts.", "rev-vdW-DF2": 1.43, "r²SCAN+rVV10": 1.62, "optB88-vdW": 1.46, "RPBE": 1.62}], "agreement": {"margin": 0.05, "all methods but RPBE": {"on_each_member's_sign": {"agree": 3, "disagree": 0}, "on_each_pair's_order": {"agree": 3, "disagree": 0}}, "all methods": {"on_each_member's_sign": {"agree": 3, "disagree": 0}, "on_each_pair's_order": {"agree": 3, "disagree": 0}}, "r²SCAN+rVV10 against rev-vdW-DF2": {"on_each_member's_sign": {"agree": 3, "disagree": 0}, "on_each_pair's_order": {"agree": 3, "disagree": 0}, "mean_difference": 0.177, "mean_absolute_difference_as_percent_of_the_mean_size": 15.5, "mean_absolute_difference_in_changes_between_members_as_percent_of_their_mean_size": 5.7}, "optB88-vdW against rev-vdW-DF2": {"on_each_member's_sign": {"agree": 3, "disagree": 0}, "on_each_pair's_order": {"agree": 3, "disagree": 0}, "mean_difference": 0.00333, "mean_absolute_difference_as_percent_of_the_mean_size": 1.5, "mean_absolute_difference_in_changes_between_members_as_percent_of_their_mean_size": 9.4}, "RPBE against rev-vdW-DF2": {"on_each_member's_sign": {"agree": 3, "disagree": 0}, "on_each_pair's_order": {"agree": 3, "disagree": 0}, "mean_difference": 0.117, "mean_absolute_difference_as_percent_of_the_mean_size": 10.2, "mean_absolute_difference_in_changes_between_members_as_percent_of_their_mean_size": 26.4}}}]}